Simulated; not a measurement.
{"formula": "Tl2CaNiF6", "space_group": "Fm-3m", "property": "band gap", "method": {"name": "HSE06, without phonons or spin–orbit coupling, but for the values that name the coupling", "program": "dft", "known_error": "In our tests on 44 magnetic insulators of 3d metals, HSE06 missed the measured gap, mostly an edge of absorption, by 0.7 eV on average, and was usually too wide."}, "notes": ["Whether the gap is direct is judged in the zone of the magnetic cell, which is twice as large as the crystal's primitive cell and folds its bands.", "Excitations within a partly filled d shell can absorb light far below this gap.", "That is with the moments along c, and is only an estimate, since a magnet's band edges may be other states in the two methods.", "The remaining notes are on the crystal's structure and ground state.", "r²SCAN+U can choose the wrong magnetic order, or give one to a crystal that really has none."], "caution": "The crystal's structure or ground state is in some doubt; see the notes after the results.", "structure": {"cell": {"a": 8.509}, "sites": [["Tl", "8c", 0.25, 0.25, 0.25], ["Ca", "4a", 0, 0, 0], ["Ni", "4b", 0.5, 0.5, 0.5], ["F", "24e", 0.2629, 0, 0]], "relaxed_in": "r²SCAN+U (U = 2.4 eV on Ni)", "starting_structure": "a calculated one from the Alexandria database"}, "values": {"band_gap_eV": 5.23, "gap_type": "direct", "least_direct_gap_eV": 5.23, "band_gap_with_spin_orbit_eV": 5.01, "sizes_of_the_largest_moments_within_atomic_spheres_μB": {"Ni": 1.77}}, "ground_state": {"method": "r²SCAN+U", "program": "dft", "energy_above_hull_meV_per_atom": 13, "band_gap_eV": 4.49, "band_gap_with_spin_orbit_eV": 4.27, "magnetic_order": "antiferromagnetic", "kind_of_order_is_decided_in_this_method": false}, "notes_on_the_results": {"notes": ["The gap with spin–orbit coupling is HSE06's, less the 0.22 eV that the coupling takes from the gap in r²SCAN+U on this structure.", "The remaining notes are on the crystal's structure and ground state.", "The magnetic order is undecided, since the lowest states are too close to rank with confidence.", "The gap depends on the order: in r²SCAN+U and on the same k-points, another state, with a net moment of 2.0 μB per formula unit, has a gap that is 0.12 eV narrower."]}, "run_times": {"this_property": ["HSE06 single point with band energies (20 atoms, 25 k-points, bands at 3 k-points, spin-polarised): 56 s on 16 vCPUs (Intel Xeon)."]}}